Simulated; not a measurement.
{"material": "amorphous SiO₂/largely crystalline HfO₂ with an oxide layer of 50% Sn and 50% W, at 10.9×10¹⁴ cations/cm²", "family": "thinner and thicker dipole layers between amorphous silica and largely crystalline hafnia", "design": {"dopant": "W", "codopant": "Sn", "share": 50, "cations": 12}, "added_cations_1e14_per_cm2": {"Sn": 5.44, "W": 5.44}, "method": "Learned potentials made this structure. NEP89 quenched the two films, and PET-MAD relaxed them, and then, with every mass set to 25 u, melted the middle of the stack at 5000 K, held it at 3200 K for 4.5 ps, cooled it to 1400 K in 9 ps and then to 100 K, and relaxed it. r²SCAN at 500 eV (PAW, Γ point, dipole correction) then relaxed it for up to 12 steps, towards 0.12 eV/Å. Atoms tagged 0 stayed where the potentials put them, and those tagged 2 moved as one body. The undoped stacks' and crystalline oxides' values were calculated beforehand in the DFT code, with the same PAW files. A threshold shift is the vacuum step of a blank, which is the same stack with a layer of HfO₂, less this stack's. The blank's layer has as many cations as this one. What HSE06 adds to the blank is taken from a blank with eight. No cell was tested for whether bonds still join the silica to the hafnia.", "check_against_measurements": "At this dose the method failed its check. With La, Al and Y, mean shifts from the blank were 0.37 V off, where predicting no shift gives 0.29, though the three came out in the measured order. From the stack with no layer, which wasn't the check's zero, they were 0.20 V off. The measured values were interpolated or scaled from other doses, and the other elements and quantities are unchecked at this one. No measured shift was compared for Sn. No measured shift was compared for W.", "limits": "There is no silicon channel, gate metal or fixed charge, and the layer was put at the interface by hand. The potentials have no explicit long-range electrostatics. PET-MAD's energies favour large dipoles more than r²SCAN's do, so it probably exaggerates differences between layers. The slab's free faces can set its gap. The melt's height is fixed by an assumed volume for each oxide, which the added thickness mostly repeats.", "note": "This is one small glass. Its step scatters from glass to glass by 0.6 to 1.2 V, depending on the layer, so only the mean of many is a prediction. A state's shares are as the DFT code divides it among the atoms, and another division would give other shares.", "zero_of_the_shifts": "The blank only adds HfO₂ to HfO₂, which should shift nothing, yet its vacuum step lies 0.41 ± 0.05 V from that of the stack with no layer, for an unknown cause. So the zero of these shifts is unsure by about that much, and those from the blank were mostly more negative than the measured ones.", "threshold_shift_of_all_cells_V": {"mean": -0.424, "standard_error": 0.084, "cells": 115, "mean_from_the_stack_with_no_layer": -0.031}, "r2SCAN": {"vacuum_step_hafnia_less_silica_eV": -1.372, "slab_gap_eV": 2.556, "highest_filled_state_shares": {"Si": 0.0, "O": 0.97, "Hf": 0.02, "Sn": 0.01, "W": 0.01}, "lowest_empty_state_shares": {"Si": 0.01, "O": 0.41, "Hf": 0.01, "Sn": 0.05, "W": 0.52}, "threshold_shift_V": 0.326, "largest_force_left_eV_per_angstrom": 0.075, "dopants": {"Sn": {"effective_coordination_number": 5.41, "oxygen_bond_angstrom": 2.046, "share_of_its_oxygens_on_Si": 0.14, "share_of_its_oxygens_on_Hf": 0.59}, "W": {"effective_coordination_number": 4.53, "oxygen_bond_angstrom": 1.828, "share_of_its_oxygens_on_Si": 0.21, "share_of_its_oxygens_on_Hf": 0.32}}, "Si_O_Si_bridges": 43, "oxygens_on_one_Si": 10, "O_O_bonds": 0}, "structure_from_the_learned_potentials": {"cell_angstrom": [10.5, 10.5, 32.0], "elements": "Si O O Si Si Si Si O O Si Si O Si O O O O O O Si O O Si O O O O Si O Si O Si O O O O O O Si O O O Si O Si O Si Si O Si O Si Si O O Si O O O O O O O Si O Si O O O O O O O O O Hf Hf Hf O O O Hf O Hf O Hf O Hf Hf Hf O O O Hf O O Hf Hf O O Hf Hf O O O Hf O O Hf O O Hf O O O O O Hf Hf O O Hf O O Hf O O Hf Hf O O O O O O O O O O O Hf O O O O Sn Sn O W O O O O O O O Sn O O O O O Sn O Sn O O O O O W W O W Sn O W O O O W O O O O O", "tags": "000110000011010101110110011001011111011101001111100011011110010010101010121212222212222122112112112121211122111211212122112212222111211211211122111111111111111111111111111111111111111111", "positions_angstrom": [[0.76, 0.581, 6.064], [4.452, 4.374, 8.23], [8.65, 3.185, 6.953], [4.286, 3.56, 12.186], [10.008, 4.208, 10.713], [4.683, 7.5, 6.764], [5.706, 1.906, 6.157], [0.191, 9.733, 6.771], [2.17, 0.05, 5.412], [8.631, 1.666, 6.364], [6.313, 7.394, 10.812], [4.694, 7.463, 10.541], [9.533, 9.768, 7.913], [2.712, 6.337, 14.961], [4.379, 6.017, 6.151], [5.041, 6.836, 21.012], [1.183, 1.844, 6.989], [0.922, 0.293, 11.385], [7.53, 10.45, 15.468], [0.891, 0.631, 14.545], [5.341, 3.475, 5.892], [5.395, 10.184, 9.745], [0.077, 1.578, 11.924], [3.704, 10.429, 7.667], [3.813, 7.754, 8.119], [4.325, 10.091, 12.256], [0.315, 5.49, 11.288], [9.352, 4.511, 7.557], [2.787, 3.875, 6.253], [3.581, 6.207, 13.566], [4.206, 8.718, 5.773], [6.614, 6.7, 13.663], [0.574, 8.108, 11.282], [7.298, 2.458, 9.793], [6.462, 0.93, 11.903], [10.366, 9.762, 9.308], [7.197, 1.58, 5.614], [6.665, 8.866, 11.42], [3.581, 3.423, 9.301], [6.757, 6.44, 12.036], [8.646, 0.603, 7.606], [3.672, 4.077, 10.778], [1.56, 3.396, 7.201], [2.054, 3.38, 8.746], [3.366, 7.777, 9.645], [3.904, 4.647, 13.313], [1.382, 6.69, 11.275], [3.767, 0.684, 13.33], [2.521, 9.163, 9.965], [7.62, 7.162, 7.912], [9.89, 1.242, 5.371], [4.726, 0.668, 8.697], [5.693, 10.142, 11.355], [3.642, 2.143, 12.643], [8.622, 8.436, 7.909], [0.972, 9.466, 10.461], [7.108, 6.958, 9.459], [3.975, 1.855, 9.553], [8.962, 1.398, 11.834], [9.582, 4.357, 9.153], [0.354, 4.46, 6.922], [5.318, 0.71, 17.024], [4.675, 0.869, 5.437], [4.265, 4.461, 6.606], [0.415, 2.892, 11.026], [3.661, 10.243, 6.042], [2.27, 6.605, 9.914], [8.454, 5.859, 7.328], [2.469, 6.709, 12.492], [5.608, 1.663, 7.774], [0.518, 1.801, 13.468], [6.298, 7.531, 7.025], [2.284, 8.527, 22.756], [6.533, 1.554, 26.627], [7.534, 8.32, 22.384], [5.095, 1.553, 25.101], [0.402, 3.211, 17.187], [10.351, 5.048, 25.097], [6.208, 10.302, 24.814], [8.978, 5.047, 26.565], [3.682, 6.808, 24.622], [10.345, 1.552, 25.098], [10.041, 6.726, 20.964], [5.093, 8.554, 25.107], [3.68, 10.306, 24.619], [7.681, 10.301, 26.199], [8.94, 3.292, 24.614], [3.46, 6.826, 22.449], [7.683, 6.8, 26.199], [7.684, 3.297, 26.197], [9.778, 3.467, 15.542], [4.585, 10.456, 20.876], [3.722, 8.558, 26.579], [0.868, 5.078, 21.124], [5.899, 1.576, 19.323], [8.934, 6.802, 24.614], [3.305, 10.309, 22.503], [8.624, 10.304, 22.525], [1.281, 8.553, 26.626], [10.057, 5.028, 22.965], [2.431, 6.802, 26.204], [0.772, 1.477, 21.119], [6.216, 3.301, 24.806], [9.862, 10.344, 20.984], [10.175, 3.302, 21.043], [3.397, 3.282, 22.579], [0.967, 3.3, 24.806], [6.539, 5.048, 26.627], [7.751, 2.472, 18.778], [7.15, 2.462, 14.366], [4.819, 8.662, 22.84], [2.432, 3.3, 26.2], [9.296, 3.492, 18.237], [3.486, 1.807, 19.214], [0.96, 6.802, 24.813], [4.169, 4.682, 19.236], [0.958, 10.303, 24.813], [8.801, 6.768, 22.527], [2.428, 10.304, 26.203], [8.974, 8.552, 26.569], [7.516, 2.974, 20.748], [5.975, 8.713, 21.054], [3.724, 1.553, 26.575], [3.689, 3.299, 24.618], [8.757, 3.282, 22.452], [6.208, 6.803, 24.815], [1.287, 5.05, 26.626], [10.345, 8.553, 25.099], [5.1, 5.05, 25.102], [2.21, 1.565, 22.689], [7.147, 10.385, 21.108], [10.069, 8.549, 22.925], [8.93, 10.303, 24.612], [4.791, 5.105, 22.954], [1.918, 10.249, 20.942], [6.534, 8.552, 26.629], [1.606, 8.174, 16.886], [8.042, 8.121, 17.179], [1.281, 1.556, 26.628], [7.539, 1.619, 22.888], [0.83, 8.51, 21.202], [4.748, 1.472, 23.003], [3.727, 5.051, 26.571], [8.974, 1.547, 26.572], [9.829, 9.778, 16.964], [5.906, 5.006, 21.09], [8.848, 9.294, 18.738], [6.934, 5.269, 14.341], [6.395, 1.268, 15.53], [10.053, 1.519, 22.905], [8.344, 0.674, 18.68], [10.216, 7.228, 15.039], [1.268, 4.536, 19.129], [7.932, 5.513, 16.907], [2.286, 5.044, 22.626], [8.632, 3.988, 11.588], [1.086, 10.336, 17.781], [7.595, 7.903, 19.615], [0.999, 1.212, 16.096], [6.939, 2.704, 16.79], [2.526, 3.364, 17.234], [4.942, 3.262, 21.238], [8.929, 8.842, 15.356], [10.326, 9.926, 14.358], [6.076, 1.57, 21.429], [5.475, 9.255, 19.01], [5.516, 6.828, 17.496], [5.9, 3.473, 12.011], [2.436, 0.187, 14.089], [7.516, 7.912, 14.25], [2.877, 3.543, 18.996], [1.212, 6.785, 15.92], [4.965, 0.864, 14.466], [4.616, 0.295, 18.695], [7.946, 4.073, 15.49], [0.31, 8.903, 19.154], [7.436, 2.51, 11.469], [2.077, 6.857, 20.892], [0.765, 1.565, 18.821], [6.934, 5.306, 19.375], [7.1, 6.618, 18.06], [7.568, 5.144, 22.247], [0.748, 5.372, 16.833], [2.202, 3.212, 20.874], [3.044, 10.093, 18.058], [4.97, 7.009, 13.79]]}, "structure_after_r2SCAN": {"cell_angstrom": [10.5, 10.5, 32.0], "elements": "Si O O Si Si Si Si O O Si Si O Si O O O O O O Si O O Si O O O O Si O Si O Si O O O O O O Si O O O Si O Si O Si Si O Si O Si Si O O Si O O O O O O O Si O Si O O O O O O O O O Hf Hf Hf O O O Hf O Hf O Hf O Hf Hf Hf O O O Hf O O Hf Hf O O Hf Hf O O O Hf O O Hf O O Hf O O O O O Hf Hf O O Hf O O Hf O O Hf Hf O O O O O O O O O O O Hf O O O O Sn Sn O W O O O O O O O Sn O O O O O Sn O Sn O O O O O W W O W Sn O W O O O W O O O O O", "tags": "000110000011010101110110011001011111011101001111100011011110010010101010121212222212222122112112112121211122111211212122112212222111211211211122111111111111111111111111111111111111111111", "positions_angstrom": [[0.76, 0.581, 6.064], [4.452, 4.374, 8.23], [8.65, 3.185, 6.953], [4.254, 3.46, 12.15], [9.98, 4.176, 10.715], [4.683, 7.5, 6.764], [5.706, 1.906, 6.157], [0.191, 9.733, 6.771], [2.17, 0.05, 5.412], [8.631, 1.666, 6.364], [6.274, 7.306, 10.773], [4.658, 7.394, 10.52], [9.533, 9.768, 7.913], [2.705, 6.18, 14.938], [4.379, 6.017, 6.151], [4.94, 6.639, 20.871], [1.183, 1.844, 6.989], [0.954, 0.268, 11.347], [7.47, 10.26, 15.294], [0.851, 0.49, 14.439], [5.341, 3.475, 5.892], [5.426, 10.16, 9.7], [0.082, 1.533, 11.881], [3.704, 10.429, 7.667], [3.813, 7.754, 8.119], [4.3, 9.992, 12.153], [0.271, 5.461, 11.304], [9.352, 4.511, 7.557], [2.787, 3.875, 6.253], [3.56, 6.079, 13.537], [4.206, 8.718, 5.773], [6.58, 6.544, 13.578], [0.577, 8.075, 11.274], [7.296, 2.374, 9.79], [6.484, 0.818, 11.894], [10.356, 9.745, 9.308], [7.197, 1.58, 5.614], [6.647, 8.767, 11.383], [3.58, 3.417, 9.292], [6.691, 6.298, 11.954], [8.646, 0.603, 7.606], [3.653, 4.061, 10.771], [1.56, 3.396, 7.201], [2.054, 3.38, 8.746], [3.336, 7.728, 9.631], [3.877, 4.517, 13.305], [1.359, 6.642, 11.265], [3.705, 0.569, 13.215], [2.507, 9.119, 9.94], [7.62, 7.162, 7.912], [9.89, 1.242, 5.371], [4.726, 0.668, 8.697], [5.701, 10.059, 11.308], [3.581, 2.038, 12.556], [8.622, 8.436, 7.909], [0.969, 9.429, 10.445], [7.095, 6.907, 9.432], [3.98, 1.85, 9.555], [8.974, 1.323, 11.787], [9.582, 4.357, 9.153], [0.354, 4.46, 6.922], [5.303, 0.502, 16.905], [4.675, 0.869, 5.437], [4.265, 4.461, 6.606], [0.401, 2.865, 11.005], [3.661, 10.243, 6.042], [2.232, 6.56, 9.891], [8.454, 5.859, 7.328], [2.456, 6.616, 12.474], [5.608, 1.663, 7.774], [0.51, 1.725, 13.431], [6.298, 7.531, 7.025], [2.178, 8.336, 22.624], [6.418, 1.358, 26.488], [7.439, 8.098, 22.214], [4.98, 1.357, 24.962], [0.32, 3.038, 17.06], [10.235, 4.853, 24.958], [6.092, 10.106, 24.675], [8.863, 4.852, 26.426], [3.566, 6.613, 24.483], [10.23, 1.357, 24.959], [9.955, 6.535, 20.819], [4.977, 8.359, 24.968], [3.564, 10.11, 24.48], [7.565, 10.106, 26.06], [8.824, 3.097, 24.475], [3.358, 6.638, 22.311], [7.568, 6.605, 26.06], [7.568, 3.102, 26.058], [9.712, 3.261, 15.415], [4.494, 10.257, 20.718], [3.607, 8.362, 26.44], [0.781, 4.891, 20.975], [5.841, 1.357, 19.204], [8.818, 6.607, 24.476], [3.216, 10.111, 22.36], [8.532, 10.101, 22.389], [1.166, 8.358, 26.487], [9.963, 4.838, 22.822], [2.315, 6.607, 26.065], [0.695, 1.288, 20.997], [6.101, 3.106, 24.667], [9.779, 10.149, 20.862], [10.111, 3.106, 20.922], [3.312, 3.086, 22.43], [0.852, 3.105, 24.667], [6.424, 4.853, 26.488], [7.684, 2.228, 18.643], [7.114, 2.292, 14.259], [4.716, 8.47, 22.688], [2.317, 3.105, 26.061], [9.219, 3.265, 18.114], [3.439, 1.612, 19.041], [0.844, 6.607, 24.674], [4.094, 4.476, 19.043], [0.842, 10.108, 24.674], [8.719, 6.568, 22.392], [2.313, 10.108, 26.064], [8.859, 8.357, 26.43], [7.465, 2.761, 20.603], [5.886, 8.513, 20.906], [3.608, 1.358, 26.436], [3.573, 3.104, 24.479], [8.68, 3.081, 22.315], [6.093, 6.608, 24.677], [1.171, 4.854, 26.487], [10.229, 8.358, 24.96], [4.984, 4.854, 24.963], [2.121, 1.374, 22.56], [7.043, 10.184, 20.995], [9.965, 8.348, 22.787], [8.814, 10.108, 24.473], [4.696, 4.917, 22.813], [1.84, 10.057, 20.805], [6.419, 8.356, 26.49], [1.515, 7.972, 16.828], [8.012, 7.906, 17.023], [1.166, 1.36, 26.489], [7.449, 1.426, 22.755], [0.74, 8.319, 21.077], [4.656, 1.279, 22.851], [3.612, 4.856, 26.432], [8.858, 1.352, 26.433], [9.781, 9.595, 16.822], [5.819, 4.831, 20.97], [8.79, 9.063, 18.572], [6.902, 5.114, 14.252], [6.339, 1.079, 15.408], [9.957, 1.323, 22.769], [8.274, 0.433, 18.528], [10.237, 7.092, 14.869], [1.19, 4.344, 18.997], [7.93, 5.297, 16.812], [2.194, 4.841, 22.474], [8.608, 3.92, 11.588], [1.024, 10.16, 17.667], [7.515, 7.717, 19.454], [0.955, 1.023, 16.005], [6.885, 2.518, 16.668], [2.442, 3.187, 17.083], [4.882, 3.082, 21.108], [8.91, 8.681, 15.203], [10.279, 9.8, 14.213], [6.0, 1.383, 21.295], [5.376, 9.015, 18.862], [5.488, 6.584, 17.288], [5.864, 3.347, 11.981], [2.389, 0.041, 13.975], [7.522, 7.739, 14.122], [2.803, 3.336, 18.844], [1.162, 6.6, 15.829], [4.896, 0.734, 14.359], [4.554, 0.079, 18.572], [7.891, 3.882, 15.373], [0.236, 8.719, 19.028], [7.43, 2.418, 11.466], [1.993, 6.671, 20.757], [0.705, 1.372, 18.713], [6.833, 5.148, 19.268], [7.047, 6.409, 17.916], [7.479, 4.945, 22.105], [0.627, 5.185, 16.708], [2.145, 2.997, 20.717], [2.988, 9.903, 17.897], [4.948, 6.882, 13.745]]}, "run_times": ["melt and quench of 2 cells with the learned potential PET-MAD, 64 runs (186 atoms): 2,515 to 9,291 s each on 4 vCPUs (AMD EPYC, Intel Xeon).", "r²SCAN relaxation, 127 runs (186 atoms): 167 to 864 s each on 16 vCPUs (AMD EPYC, Intel Xeon).", "HSE06 single point, 4 runs (186 atoms): 613 to 890 s each on 16 vCPUs (AMD EPYC)."]}